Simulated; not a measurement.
{"formula": "BaB2Se4", "space_group": "Cc", "property": "point defect", "of": {"defect": "Be on B's site", "site": ["B", "4a", 0.0821, 0.4798, 0.9101]}, "method": {"name": "r²SCAN+rVV10 supercell at one k-point, searched from several starting structures in PBEsol, corrected for its size, and set against HSE06's band edges", "program": "VASP 6.6.1, with our DFT code for the band edges and the permittivity, and pydefect 0.10.1 for the correction", "known_error": "Twenty-four acceptors' levels were 0.26 eV from measured ones on average, and mostly too deep, and localised holes were up to 0.8 eV too deep; formation energies were 0.5 eV off for Schottky and Frenkel pairs, nearly all in halides, and a like calculation of neutral oxygen vacancies was 0.8 eV off."}, "notes": ["The remaining notes are on the crystal's structure and ground state.", "The gap in r²SCAN+rVV10 is typically 20 to 30% too narrow, by our tests."], "caution": "Some of these results are doubtful; see the notes after them.", "structure": {"cell": {"a": 6.927, "b": 16.517, "c": 6.38, "beta": 112.34}, "sites": [["Ba", "4a", 0, 0.1556, 0], ["B", "4a", 0.0821, 0.4798, 0.9101], ["B", "4a", 0.3109, 0.1352, 0.588], ["Se", "4a", 0.105, 0.2191, 0.5301], ["Se", "4a", 0.2712, 0.4854, 0.7311], ["Se", "4a", 0.3088, 0.0475, 0.7906], ["Se", "4a", 0.4904, 0.1399, 0.4133]], "relaxed_in": "r²SCAN+rVV10", "starting_structure": "a guess, made by putting other elements into another crystal's structure, and relaxing or resizing it with learned potentials"}, "values": {"host_band_gap_eV": 2.92, "stable_charges": [0, -1], "further_charges_may_be_stable": true, "transition_levels": [{"charges": "0/-1", "above_valence_band_eV": 0.68, "below_conduction_band_eV": 2.25, "kind": "hole localised at the defect"}], "formation_energy_with_fermi_level_at_valence_band_top_eV": {"0": 0.95, "-1": 1.62}, "formation_energy_with_fermi_level_in_mid_gap_eV": 0.16, "growth_for_these_energies": {"favours_the_defect": "most", "chemical_potentials_from_elements_at_0_K_eV": {"Be": -1.77, "B": -0.39}, "in_equilibrium_with": ["solid Ba₂B₄Se₁₃ from the Materials Project", "solid Ba₇B₄Se₁₃ from the Materials Project", "solid BeSe from the Materials Project"]}, "unpaired_electrons": {"0": 1, "-1": 0}, "capture_of_a_carrier": {"charge_before": 0, "captures": "electron", "zero_phonon_line_eV": 2.25, "relaxation_energy_eV": 0.73, "mean_phonon_energy_meV": 31, "huang_rhys_factor": 23.8, "classical_barrier_to_nonradiative_capture_eV": 0.79, "emission_peak_if_radiative_eV": 1.52, "emission_width_at_300_K_eV": 0.48}}, "ground_state": {"method": "r²SCAN+rVV10", "program": "our DFT code", "energy_above_hull_meV_per_atom": 0, "magnetic_order": "none"}, "notes_on_the_results": {"notes": ["Charges from +1 to −1 were calculated, in a supercell of 56 atoms whose images lie 11.7 Å apart. There, at one mean-value k-point, away from Γ, VASP relaxed nine defect structures with PBEsol, and then, with r²SCAN+rVV10, the best at each charge that the defect held. A relaxation stops, often at its first step in the second functional, once it is predicted to gain under 4 meV more in the first or 8 meV in the second, and that gain is counted. One that runs out of steps may have up to 50 meV left. The size correction (after Kumagai and Oba) uses a static permittivity of 9.0 to 10.7 by axis. Of two sites it is on the one that is lowest at a charge of −1, by 0.48 eV in PBEsol. Its other charges were started only there, and on another site its levels may differ.", "Aligned by the mean electrostatic potential, HSE06's valence-band top lies 0.29 eV below r²SCAN+rVV10's, and its conduction-band bottom 0.24 eV above r²SCAN+rVV10's, whose gap is 2.39 eV with the supercell's settings. Unless it is said below, a deep level stays put while those edges move, so its depth changes by that edge's shift.", "At the level (0/−1) the hole is localised on a pair of Se that were 3.57 Å apart. Its energy is taken from the orbital that it empties, in the distorted cell with that orbital filled, since r²SCAN would spread it out, and moves with the valence-band top from r²SCAN to HSE06. It isn't known whether the defect can turn positive, since no starting structure put a second hole into the first one's distortion.", "At a charge of −1, it has 4 Se at 2.17 to 2.23 Å, where B had 4 Se at 2.04 to 2.08 Å. At a charge of 0 the defect has the localised hole. It is shared by two Se, which close from 3.57 to 3.13 Å and hold 36% of its orbital each.", "At a charge of 0 the defect can capture an electron from the conduction-band bottom, which frees 2.25 eV. The atoms then move, by 6.1 amu^½ Å in mass-weighted distance, and give 0.73 eV to phonons, so the emission peaks at 1.52 eV. Of that relaxation, 0.15 eV is the correction for the cell's size, mostly for the ions' polarisation beyond it. The motion and its forces are only those within the cell. By the forces that set off that motion, the phonons' mean energy is 31 meV, and so the Huang–Rhys factor is 24. That makes the band 0.35 eV wide at half its height in the cold, and 0.48 eV at 300 K. The two states' parabolas cross 0.79 eV up, which is the classical barrier to capture without light. Any error in HSE06's gap passes into these energies. Stiff modes rule the phonons' mean energy, so the Huang–Rhys factor is a lower bound. In our tests in GaN, this method's emission peaks were 0.15 to 0.9 eV too low.", "With the Fermi level less than 1.30 eV below the conduction-band bottom its energy is below zero, so it would form until it had pushed the Fermi level back.", "Only the nearest neighbours are listed, so longer bonds may be left out. HSE06 often makes so wide a gap too narrow, by a few tenths of an eV or, in the widest, by over 2 eV, so levels may lie further from one edge or both than is given, and one just inside the true gap may be missed. The edges' error also passes into the formation energies of charged states, and of those with a shallow or localised carrier."]}, "run_times": {"this_property": ["Our DFT code, r²SCAN single point, 2 runs (14 atoms): 16 s (32 k-points) and 33 s (120 k-points) on 4 vCPUs (AMD EPYC).", "Our DFT code, r²SCAN single point with band energies (14 atoms, 32 k-points, bands at 80 k-points): 21 s on 16 vCPUs (AMD EPYC).", "Our DFT code, r²SCAN single point with band energies, 2 runs (14 atoms, 32 k-points): 22 s (bands at 15 k-points) and 26 s (bands at 25 k-points) on 4 vCPUs (AMD EPYC).", "Our DFT code, HSE06 single point with band energies (14 atoms, 32 k-points, bands at 3 k-points): 2.9 min on 16 vCPUs (AMD EPYC).", "Our DFT code, r²SCAN single point with band energies (14 atoms, 60 k-points, bands at 4 k-points): 22 s on 4 vCPUs (AMD EPYC).", "Our DFT code, r²SCAN DFPT Γ-point phonons, permittivity and Born charges with their ground state (14 atoms, 48 k-points, further k-points of its own for the field's response): 75 s on 16 vCPUs (AMD EPYC).", "pydefect, finite-size charge corrections, 15 runs: 2 to 3 s each on 4 vCPUs, summing to 32 s.", "Its runs, timed or not, include those on the perfect crystal, and any on an element, but not those behind its hull of competing phases."]}}